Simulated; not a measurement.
{"formula": "SrAuScS3", "space_group": "P2_1/m", "property": "lattice thermal conductivity", "of": {"temperature_K": 300}, "method": {"name": "the phonons' Boltzmann equation with three-phonon, four-phonon and isotope scattering but none by electrons, and wave-like tunnelling between branches, on forces from r²SCAN", "program": "The DFT code, phono3py 4.13 and FourPhonon 1.3, with our own scripts for the force constants", "known_error": "In our test of r²SCAN near 300 K on 44 crystals that are bonded in three dimensions, it lay typically 13% above single crystals' measured values and 50% above polycrystals', and one in ten was off by a factor of 2. None of those was a metal or a magnet, or held hydrogen."}, "notes": ["The crystal is taken as perfectly ordered, and any mixing of its elements on one kind of site, as in a solid solution, would usually lower the conductivity, and greatly if their masses differ widely.", "The conductivity is a mean over directions, for the perfect lattice as it is at 0 K, whether or not that survives to this temperature.", "The force constants were fitted to the forces in 118 randomly displaced supercells, without the long-range forces of Born charges, which need a gap.", "In r²SCAN the crystal has no gap, or one of under 0.1 eV. Heat that electrons carry, which is most of a good metal's, is left out, and so is their scattering of phonons. In our test, InAs, InSb and black phosphorus, whose calculated gaps are under 0.1 eV, came within 13% of their measured conductivities. Cu, TiC and θ-TaN came within 15% of the lattice's part in published calculations that have that scattering, but W was 4 times as high. Al was about 2 to 3.5 times as high as published even without it. TiN, HfN, TaC and NbC, which were checked for their high values, were 4 to 9 times as high as published lattice parts.", "The strongest bonds set the cubic forces' share, which says little of a loosely held atom.", "The carriers' medians are weighted by the heat that each mode carries, and that of the free path needn't be the product of the other two. These medians follow whichever modes still carry the heat, so more scattering can raise them.", "The carriers' speed along a direction is only its part that way, and the figures that name no direction are of the mean.", "Branches are counted from the lowest at each wavevector.", "The phonons' mesh has 735 wavevectors, and a listed mode's share of the heat is that of all its equivalent wavevectors together. The modes nearest Γ also stand for the longer waves that the mesh misses, so their shares, and those of the lowest frequencies, depend on the mesh.", "Tunnelling between branches is in the conductivity, and is left out of the shares of the heat and of the medians.", "An element's sites are numbered in the order in which the structure lists them.", "The heat capacity and the diffusivity too are the vibrations' alone.", "The supercells' electrons are smeared by 0.2 eV, which weakens any anomaly that comes from the Fermi surface.", "Wavevectors q are in the reciprocal axes of the conventional cell.", "The values leave out spin–orbit coupling.", "The remaining notes are on the crystal's structure and ground state.", "The ground state's two gaps alone don't show whether spin–orbit coupling has inverted the bands."], "caution": "The crystal's structure or ground state is in some doubt; see the notes after the results.", "structure": {"cell": {"a": 7.937, "b": 3.82, "c": 9.042, "beta": 106.28}, "sites": [["Sr", "2e", 0.2051, 0.25, 0.2212], ["Au", "2e", 0.1205, 0.25, 0.536], ["Sc", "2e", 0.6764, 0.25, 0.1602], ["S", "2e", 0.1056, 0.25, 0.8586], ["S", "2e", 0.5562, 0.25, 0.8631], ["S", "2e", 0.6839, 0.25, 0.4508]], "relaxed_in": "r²SCAN", "starting_structure": "a calculated one from the Open Quantum Materials Database"}, "values": {"conductivity_W_per_m_K": 2.1, "conductivity_by_axis_W_per_m_K": {"a": 1.1, "b": 4.2, "c": 0.9}, "isotopically_pure_conductivity_W_per_m_K": 2.1, "conductivity_in_100_nm_grains_W_per_m_K": 1.7, "conductivity_by_axis_within_one_100_nm_grain_W_per_m_K": {"a": 0.88, "b": 3.6, "c": 0.7}, "frequency_below_which_heat_is_carried_in_100_nm_grains_cm-1": {"50%": 64, "90%": 197}, "percent_of_heat_by_the_lowest_three_branches_in_100_nm_grains": 45, "lattice_thermal_diffusivity_mm2_per_s": 1.2, "isochoric_heat_capacity_MJ_per_m3_K": 1.76, "heat_carriers": {"median_free_path_nm": 10, "median_speed_km_per_s": 1.7, "median_lifetime_ps": 6.2, "percent_of_heat_capacity_that_carries_half_the_heat": 3.4}, "heat_carriers_along_the_best_direction": {"median_speed_km_per_s": 1.6, "median_lifetime_ps": 5.7, "percent_of_heat_capacity_that_carries_half_the_heat": 3.0}, "heat_carriers_along_the_worst_direction": {"median_speed_km_per_s": 1.2, "median_lifetime_ps": 9.7, "percent_of_heat_capacity_that_carries_half_the_heat": 0.49}, "frequency_below_which_heat_is_carried_cm-1": {"50%": 54, "90%": 176}, "percent_of_heat_by_frequency_cm-1": {"0 to 25": 18, "25 to 50": 29, "50 to 75": 19, "75 to 100": 8, "100 to 125": 7, "125 to 150": 5, "150 to 175": 3, "175 to 200": 2, "200 to 225": 2, "225 to 250": 2, "over 250": 4}, "percent_of_heat_by_branch": {"1": 15, "2": 18, "3": 20, "4": 7, "5": 6, "6": 3, "7 to 36": 32}, "modes_that_carry_the_most_heat": [{"branch": 3, "at": "q = (0, 1/15, 0)", "equivalent_wavevectors": 2, "frequency_cm-1": 27, "speed_km_per_s": 3.8, "lifetime_ps": 45, "percent_of_heat": 2.8}, {"branch": 1, "at": "q = (0, 0, 1/7)", "equivalent_wavevectors": 2, "frequency_cm-1": 10, "speed_km_per_s": 1.7, "lifetime_ps": 150, "percent_of_heat": 1.7}, {"branch": 1, "at": "q = (1/7, 0, 0)", "equivalent_wavevectors": 2, "frequency_cm-1": 12, "speed_km_per_s": 1.9, "lifetime_ps": 82, "percent_of_heat": 1.3}, {"branch": 3, "at": "q = (0, 1/15, 1/7)", "equivalent_wavevectors": 4, "frequency_cm-1": 30, "speed_km_per_s": 3.2, "lifetime_ps": 16, "percent_of_heat": 1.2}, {"branch": 2, "at": "q = (0, 0, 1/7)", "equivalent_wavevectors": 2, "frequency_cm-1": 11, "speed_km_per_s": 2.2, "lifetime_ps": 63, "percent_of_heat": 1.2}, {"branch": 1, "at": "q = (1/7, 1/15, −1/7)", "equivalent_wavevectors": 4, "frequency_cm-1": 19, "speed_km_per_s": 2.3, "lifetime_ps": 28, "percent_of_heat": 1.1}, {"branch": 2, "at": "q = (0, 1/15, 0)", "equivalent_wavevectors": 2, "frequency_cm-1": 17, "speed_km_per_s": 2.8, "lifetime_ps": 31, "percent_of_heat": 1.0}, {"branch": 2, "at": "q = (1/7, 1/15, 0)", "equivalent_wavevectors": 4, "frequency_cm-1": 18, "speed_km_per_s": 1.8, "lifetime_ps": 34, "percent_of_heat": 0.8}], "heat_capacity_weighted_anharmonic_linewidth_percent_of_frequency": 2.5, "cubic_forces_at_classical_thermal_displacements_percent_of_harmonic": 20, "four_phonon_percent_of_heat_carrying_phonons_scattering": 13, "tunnelling_percent_of_conductivity": 9}, "ground_state": {"method": "r²SCAN", "program": "dft", "energy_above_hull_meV_per_atom": 95, "magnetic_order": "none"}, "notes_on_the_results": {"notes": ["The conductivity would be 16% higher without four-phonon scattering, and 2% lower in the relaxation-time approximation.", "Our own correction for the longest sound waves, which phono3py's mesh samples poorly, gives 7% of the conductivity.", "The grains' walls are taken to scatter every phonon. The conductivity in grains includes 0.19 W/(m K) of tunnelling, which was calculated again with the walls' scattering added to the modes' widths. The values by axis within one grain include tunnelling.", "Tunnelling isn't calculated again for the mean values without four-phonon scattering and with one isotope of each element, but is held at 0.19 W/(m K).", "By the fitted force constants, the lowest optical mode at Γ is 28 cm⁻¹, with 40% of its kinetic energy on Sr, 34% on Au and 18% on S; and the lowest mode of the waves that double the cell, at q = (1/2, 0, 1/2), is 20 cm⁻¹, with 75% of its kinetic energy on Au and 18% on S (12% on S3). Under 40 cm⁻¹ the fit can be off by tens of cm⁻¹, and can hide a weak instability. A mode can be low because its atoms are heavy, so these shares needn't show which atom is held most loosely.", "A separate calculation of its harmonic spectrum, by frozen waves, found no imaginary mode at its own wavevectors.", "The remaining notes are on the crystal's structure and ground state.", "The crystal's relaxation moved far from the starting structure.", "The ground state's bands, in r²SCAN, touch or overlap only slightly, and that functional can close a real gap."]}, "run_times": {"this_property": ["Drawing of randomly displaced supercells: 1 s on 4 vCPUs (AMD EPYC).", "r²SCAN single point, 122 runs: from 13 s (36 atoms, 3×3×3 k-mesh) to 2.4 min (60 atoms, 40 k-points) on 16 vCPUs, summing to 82 min.", "phono3py and FourPhonon, phonon Boltzmann transport with three-phonon scattering and randomly sampled four-phonon processes, after a fit of force constants to given forces (12 atoms, 735 three-phonon q-points): 5.3 min on 16 vCPUs (AMD EPYC).", "Together these used 23 vCPU-hours."]}}